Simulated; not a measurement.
{"title": "On AgCl(100), one Ag atom takes 1 DME", "sort": "ligand addition", "process": "A model of a step in thermal atomic layer etching. Materials and reagents are varied systematically, so this pair needn't be a known or workable etch.", "surface": "AgCl(100). The reacting atom is one of the top Ag atoms, chosen for its low coordination. It starts with 4 Cl as neighbours, of which no Cl is terminal.", "notation": "Each energy is that of its equation's right side less the left, so it's negative where energy is released. What isn't in square brackets is a gas. DME is 1,2-dimethoxyethane.", "series": [{"series": "On chlorides, heavier halides and chlorinated surfaces, a metal atom takes 1 DME", "what_changes": "the surface", "here": "AgCl(100)"}, {"series": "On AgCl(100), one Ag atom takes 1 of a neutral base", "what_changes": "the ligand", "here": "DME"}], "method": {"slab": "The slab was cut from the crystal, at r²SCAN+rVV10's lattice, as a stoichiometric and nonpolar one whose ending the learned potential PET-MAD chose. Both its sides were relaxed in r²SCAN+rVV10 before its lowest atoms were held. As it relaxed, its top layer sheared, which made the Ag–Cl bonds there very uneven. For this record DFT relaxed all but the 24 held atoms of the slab's 96 (Ag₄₈Cl₄₈), in a periodic cell of 14.02 by 14.02 Å at 67° (1.81 nm²) that is 27.5 Å high.", "dft": "Plane-wave PAW DFT in our DFT code, with a cutoff of 570 eV (around which the plane waves fade out), the Γ point alone, Gaussian smearing of 0.02 eV and a dipole correction. Each gas is one molecule in a box, at the same cutoff. Structures were converged on r²SCAN+rVV10's own forces, to 0.03 eV/Å unless a doubt says otherwise, by our optimiser, in which a learned potential only chooses the next point. Each energy is then a single point with a search for lower electronic states, magnetic ones included. The values in HSE06-D3(BJ), rev-vdW-DF2, RPBE and ωB97M-V are such single points on r²SCAN+rVV10's structures, and not those methods' own minima or saddles. RPBE has no dispersion term, so can put a state that dispersion binds, as it does a large adsorbed molecule, far too high.", "search": "Each changed surface was searched with the potential PET-MAD-S 1.6, learned from r²SCAN without spin, with D3(BJ) added, in 144 to 528 relaxations from random starts, short hot dynamics, ligands placed anew and hops of anions. Only forms in which every ligand is whole and bonded to the reacting atom, and no other metal atom has moved by over 1.6 Å, were counted. Those counts include a deeper search, from new starts and with more moves of anions, for the surface without its Ag atom and 1 Cl. The vacancy was also searched without the limit on moves, which gained 0.1 eV at most. Molecules' shapes and spins were searched with the learned potential OrbMol-v2. DFT relaxed the lowest one or few of each, and its own lowest is given. A lower form may exist.", "crystal": "The bulk crystal is AgCl in the space group Fm-3m, relaxed in r²SCAN+rVV10, with a 7×7×7 mesh of k-points."}, "known_errors": ["This sort of step hasn't been checked against measurements on surfaces.", "A search with twice the effort and another seed led DFT to a form of one of the changed surfaces over 0.1 eV lower in 11 of 46 repeated cases (by up to 1.33 eV). Those repeats were made without any deeper search. On halides, slabs with 1.5 to 2.1 times the atoms changed 12 cases' energies by 0.076 eV on average (2.1% of their mean size), and by at most 0.22. VASP, on the same structures and where it found the same total moments, changed 26 cases' energies by 0.035 eV on average (1.3% of their mean size), and by at most 0.18. A finer k-mesh changed 24 cases' energies by 0.007 eV on average (0.2% of their mean size), and by at most 0.08.", "With two or more ligands on the atom, one search alone can miss a far lower form. ", "Molecules and crystals passed our check of the changes between like cases, against measured or tabulated enthalpies, which include the vibrations that these energies lack. r²SCAN+rVV10's mean errors, with their shares of the enthalpies' mean size, were 0.17 eV (5%) for 19 sublimations of halides, 0.10 eV (9%) for 13 gaseous dimers and adducts, 0.31 eV (33%) for 9 gas reactions that each exchange two to four F for Cl (half of it from InF₃ alone) and 0.33 eV (35%) for 4 reactions that form gaseous acetylacetonates. In the first two groups its values mostly lie above the enthalpies. On r²SCAN+rVV10's structures the four shares were 4, 8, 50 and 52% in HSE06-D3(BJ); 11, 10, 39 and 46% in rev-vdW-DF2; 43, 42, 41 and 53% in RPBE; 4, 5, 35 and 24% in ωB97M-V.", "Energies are electronic ones, extrapolated to no smearing, with no zero-point, thermal or entropy terms and no spin–orbit coupling. They hold for this slab and coverage, and the slab's size wasn't varied for this case.", "These are differences between minima. No barrier was calculated, nor any decomposition of the ligands, and each gas is the one written molecule, though some would condense or form larger ones."], "doubts": ["Some of these results are doubtful; see the notes after them."], "values": [{"quantity": "energy to take up the last ligand", "definition": "[the starting surface] + DME → [the surface with 1 DME on its Ag atom]", "eV": {"r²SCAN+rVV10": -0.84, "HSE06-D3(BJ)": -0.75, "rev-vdW-DF2": -0.63, "RPBE": 0.41, "ωB97M-V": -0.81}, "agreement": "The 4 methods with dispersion agree on the sign, and span 0.21 eV, or 25% of r²SCAN+rVV10's value. RPBE, without dispersion, has the opposite sign to r²SCAN+rVV10."}, {"quantity": "energy for the atom to leave with its ligands", "definition": "[the surface with 1 DME on its Ag atom] → [the surface without its Ag atom and 1 Cl] + AgCl(DME)", "eV": {"r²SCAN+rVV10": 2.67, "HSE06-D3(BJ)": 2.63, "rev-vdW-DF2": 1.98, "RPBE": -0.04, "ωB97M-V": 2.87}, "agreement": "The 4 methods with dispersion agree on the sign, and span 0.89 eV, or 33% of r²SCAN+rVV10's value. RPBE, without dispersion, has the opposite sign to r²SCAN+rVV10."}, {"quantity": "energy for the atom to leave as its plain halide", "definition": "[the starting surface] → [the surface without its Ag atom and 1 Cl] + AgCl", "eV": {"r²SCAN+rVV10": 3.09, "HSE06-D3(BJ)": 2.92, "rev-vdW-DF2": 2.4, "RPBE": 0.99, "ωB97M-V": 3.15}, "agreement": "The 4 methods with dispersion agree on the sign, and span 0.75 eV, or 24% of r²SCAN+rVV10's value. RPBE, without dispersion, has the same sign as r²SCAN+rVV10."}, {"quantity": "energy of the whole removal from this site", "definition": "[the starting surface] + DME → [the surface without its Ag atom and 1 Cl] + AgCl(DME)", "eV": {"r²SCAN+rVV10": 1.83, "HSE06-D3(BJ)": 1.88, "rev-vdW-DF2": 1.35, "RPBE": 0.38, "ωB97M-V": 2.06}, "agreement": "The 4 methods with dispersion agree on the sign, and span 0.71 eV, or 39% of r²SCAN+rVV10's value. RPBE, without dispersion, has the same sign as r²SCAN+rVV10."}, {"quantity": "energy of the whole removal from the bulk crystal", "definition": "[one Ag atom's share of the bulk crystal] + DME → AgCl(DME)", "eV": {"r²SCAN+rVV10": 1.28, "HSE06-D3(BJ)": 1.41, "rev-vdW-DF2": 1.01, "RPBE": 0.44, "ωB97M-V": 1.28}, "agreement": "The 4 methods with dispersion agree on the sign, and span 0.40 eV, or 31% of r²SCAN+rVV10's value. RPBE, without dispersion, has the same sign as r²SCAN+rVV10."}], "states": {"about": "All of these are r²SCAN+rVV10's, unless a key names another method. An atom's number is its place in the cell, and a bonded neighbour is any atom within about 1.3 times the sum of the covalent radii. A slab's gap and edges are those of the whole thin slab at its k-points, surface states and underside included, so they aren't the material's own. Where a molecule has no bound empty level, its LUMO is a state of its box. The dipole is the whole cell's, and is positive where its positive end is on top. Numbers differ from state to state. Positions are those of the reacting atom, its ligands and their bonded neighbours, or of the atoms around a vacancy, with the vacuum along +z.", "each": [{"state": "the starting surface", "formula": "Ag₄₈Cl₄₈", "bonded_neighbours_Å": {"Ag46": "Cl79 2.55, Cl84 2.58, Cl71 2.71, Cl83 2.85"}, "bonds_that_tie_it_to_the_surface_Å": {"Ag46": [2.55, 2.58, 2.71, 2.85]}, "bader_charges_e": {"Ag46": 0.59}, "gap_eV": {"r²SCAN+rVV10": 1.77, "HSE06-D3(BJ)": 2.72}, "band_edges_from_the_vacuum_eV": {"r²SCAN+rVV10": {"highest_filled": -6.19, "lowest_empty": -4.42}, "HSE06-D3(BJ)": {"highest_filled": -6.84, "lowest_empty": -4.13}}, "dipole_e_Å": -0.01, "positions_Å": "Ag46 6.80 3.59 14.07; Cl71 6.50 4.35 11.48; Cl79 9.25 3.05 14.49; Cl83 6.01 0.88 14.49; Cl84 4.42 4.50 14.48"}, {"state": "the surface with 1 DME on its Ag atom", "formula": "Ag₄₈C₄H₁₀O₂Cl₄₈", "other_starts_relaxed_by_dft_lie_higher_by_eV": [0.0, 0.04, 0.04], "bonded_neighbours_Å": {"Ag46": "Cl71 2.68, Cl79 2.74, Cl84 2.80, Cl83 2.86"}, "bonds_that_tie_it_to_the_surface_Å": {"Ag46": [2.68, 2.74, 2.8, 2.86]}, "ligands'_bonds_to_metal_atoms_Å": ["DME: O97–Ag41 2.56, O101–Ag46 2.44"], "rise_from_its_starting_place_Å": 0.18, "bader_charges_e": {"Ag46": 0.63, "O97": -1.13, "O101": -1.12, "sum over the ligands": 0.04}, "gap_eV": {"r²SCAN+rVV10": 1.76, "HSE06-D3(BJ)": 2.71}, "band_edges_from_the_vacuum_eV": {"r²SCAN+rVV10": {"highest_filled": -5.42, "lowest_empty": -3.65}, "HSE06-D3(BJ)": {"highest_filled": -6.08, "lowest_empty": -3.36}}, "dipole_e_Å": 0.75, "positions_Å": "Ag46 6.97 3.83 14.25; Cl71 6.55 4.33 11.66; Cl79 9.48 2.75 14.36; Cl83 6.05 1.14 14.52; Cl84 4.26 4.51 14.45; O97 9.75 5.56 16.86; C98 10.65 6.56 17.32; C99 9.19 4.84 17.94; C100 8.22 3.79 17.44; O101 7.17 4.31 16.64; C102 6.35 5.27 17.30; H103 11.51 6.10 17.83; H104 10.15 7.25 18.00; H105 11.00 7.10 16.44; H106 9.98 4.32 18.51; H107 8.70 5.54 18.63; H108 8.74 3.07 16.82; H109 7.79 3.28 18.31; H110 5.47 5.42 16.69; H111 6.05 4.88 18.28; H112 6.87 6.22 17.42"}, {"state": "DME", "formula": "C₄H₁₀O₂", "bader_charges_e": {"O5": -1.12}}, {"state": "the surface without its Ag atom and 1 Cl", "formula": "Ag₄₇Cl₄₇", "other_starts_relaxed_by_dft_lie_higher_by_eV": [0.01, 0.16], "bonded_neighbours_Å": {"Cl69": "Ag24 2.60, Ag30 2.71, Ag34 2.71, Ag33 2.76, Ag32 2.86", "Cl82": "Ag39 2.48, Ag46 2.49, Ag34 2.65", "Ag34": "Cl82 2.65, Cl69 2.71, Cl58 2.76, Cl66 2.82, Cl67 2.84, Cl52 2.86", "Cl81": "Ag45 2.51, Ag33 2.61, Ag38 2.66", "Ag24": "Cl69 2.60, Cl77 2.65, Cl54 2.75, Cl60 2.76, Cl58 2.77", "Ag41": "Cl79 2.47, Cl74 2.50, Cl54 2.70", "Ag33": "Cl81 2.61, Cl68 2.69, Cl69 2.76, Cl66 2.79, Cl62 2.82", "Ag46": "Cl82 2.49, Cl72 2.54, Cl66 2.76"}, "gap_eV": {"r²SCAN+rVV10": 1.71, "HSE06-D3(BJ)": 2.66}, "dipole_e_Å": -0.06, "positions_Å": "Ag24 9.19 3.85 11.72; Ag33 3.93 4.81 11.72; Ag34 5.93 1.69 11.89; Ag41 9.21 6.26 14.03; Ag46 3.26 1.93 14.31; Cl69 6.64 4.30 11.65; Cl81 3.79 4.83 14.33; Cl82 5.59 1.06 14.45"}, {"state": "AgCl(DME)", "formula": "AgC₄H₁₀O₂Cl", "other_starts_relaxed_by_dft_lie_higher_by_eV": [0.09], "bonded_neighbours_Å": {"Ag1": "O7 2.24, Cl2 2.28"}, "bader_charges_e": {"Ag1": 0.53, "Cl2": -0.62, "O3": -1.12, "O7": -1.11}, "homo_lumo_gap_eV": {"r²SCAN+rVV10": 4.27, "HSE06-D3(BJ)": 5.12}, "positions_Å": "Ag1 7.68 9.49 10.11; Cl2 6.11 8.43 11.38; O3 8.90 8.06 8.29; C4 8.02 7.03 7.87; C5 9.12 9.04 7.30; C6 9.89 10.16 7.93; O7 9.07 10.79 8.92; C8 9.75 11.83 9.62; H9 7.88 6.37 8.72; H10 7.05 7.45 7.58; H11 8.45 6.48 7.03; H12 8.16 9.42 6.91; H13 9.69 8.63 6.46; H14 10.80 9.78 8.41; H15 10.18 10.91 7.18; H16 10.59 11.42 10.18; H17 9.03 12.27 10.31; H18 10.10 12.58 8.92"}, {"state": "AgCl", "formula": "AgCl", "bonded_neighbours_Å": {"Ag1": "Cl2 2.28"}, "bader_charges_e": {"Ag1": 0.55, "Cl2": -0.55}}]}, "notes_on_the_results": {"doubts": ["As it relaxed in r²SCAN+rVV10, the slab sheared. Every Ag now has another at about 3.1 Å, against 3.9 in the crystal, so this may not be the real face."]}, "run_times": ["r²SCAN+rVV10 relaxation in our DFT code, with the learned potential PET-MAD choosing the steps, 11 runs (94 to 112 atoms): 35 to 151 s each on 16 vCPUs (AMD EPYC, Intel Xeon).", "r²SCAN+rVV10 single point in our DFT code, with a search for lower electronic states, 11 runs (94 to 112 atoms): 94 to 356 s each on 16 vCPUs (AMD EPYC, AMD EPYC 9755, Intel Xeon, Intel Xeon 6975P-C).", "search for low forms with the learned potential PET-MAD and D3(BJ), 5 runs (94 to 112 atoms): 1,041 to 2,705 s each on 16 vCPUs (AMD EPYC, Intel Xeon).", "search for low forms with the learned potential PET-MAD and D3(BJ) (96 atoms): 1,474 s on 32 vCPUs (AMD EPYC).", "rev-vdW-DF2 single point in our DFT code, with a search for lower electronic states, 4 runs (94 to 112 atoms): 47 to 161 s each on 16 vCPUs (AMD EPYC, Intel Xeon 6975P-C).", "RPBE single point in our DFT code, with a search for lower electronic states, 4 runs (94 to 112 atoms): 36 to 104 s each on 16 vCPUs (AMD EPYC, Intel Xeon 6975P-C).", "HSE06-D3(BJ) single point in our DFT code, with a search for lower electronic states, 3 runs (94 to 96 atoms): 20 to 24 s each on one H200.", "ωB97M-V single point in our DFT code, with a search for lower electronic states, 3 runs (94 to 96 atoms): 50 to 63 s each on one H200.", "HSE06-D3(BJ) single point in our DFT code, with a search for lower electronic states (112 atoms): 31 s on one H100.", "ωB97M-V single point in our DFT code, with a search for lower electronic states (112 atoms): 56 s on one H100.", "search for a molecule's low forms with the learned potential OrbMol-v2, 3 runs (2 to 18 atoms): 11 to 74 s each on 8 vCPUs (AMD EPYC, Intel Xeon).", "r²SCAN+rVV10 relaxation of a molecule in our DFT code, with the learned potential OrbMol-v2 choosing the steps, 4 runs (2 to 18 atoms): 13 to 55 s each on 16 vCPUs (AMD EPYC, Intel Xeon).", "r²SCAN+rVV10 single point of a molecule in our DFT code, with a search for lower electronic states, 2 runs (2 to 16 atoms): 40 to 47 s each on 8 vCPUs (AMD EPYC).", "rev-vdW-DF2 single point of a molecule in our DFT code, with a search for lower electronic states, 2 runs (2 to 16 atoms): 26 to 30 s each on 8 vCPUs (AMD EPYC).", "RPBE single point of a molecule in our DFT code, with a search for lower electronic states, 2 runs (2 to 16 atoms): 12 to 15 s each on 8 vCPUs (AMD EPYC).", "HSE06-D3(BJ) single point of a molecule in our DFT code, with a search for lower electronic states (16 atoms): 13 s on one H200.", "ωB97M-V single point of a molecule in our DFT code, with a search for lower electronic states (16 atoms): 20 s on one H200.", "r²SCAN+rVV10 single point of a molecule in our DFT code, with a search for lower electronic states, 2 runs (18 atoms): 77 to 138 s each on 16 vCPUs (Intel Xeon).", "rev-vdW-DF2 single point of a molecule in our DFT code, with a search for lower electronic states (18 atoms): 39 s on 16 vCPUs (Intel Xeon 6975P-C).", "RPBE single point of a molecule in our DFT code, with a search for lower electronic states (18 atoms): 26 s on 16 vCPUs (Intel Xeon 6975P-C).", "HSE06-D3(BJ) single point of a molecule in our DFT code, with a search for lower electronic states (18 atoms): 11 s on one H100.", "ωB97M-V single point of a molecule in our DFT code, with a search for lower electronic states (18 atoms): 22 s on one H100.", "HSE06-D3(BJ) single point of a molecule in our DFT code, with a search for lower electronic states (2 atoms): 25 s on 8 vCPUs (AMD EPYC).", "ωB97M-V single point of a molecule in our DFT code, with a search for lower electronic states (2 atoms): 62 s on 8 vCPUs (AMD EPYC).", "r²SCAN+rVV10 single point of the bulk crystal in our DFT code, with a search for lower electronic states (2 atoms): 4 s on 16 vCPUs (AMD EPYC).", "rev-vdW-DF2 single point of the bulk crystal in our DFT code, with a search for lower electronic states (2 atoms): 7 s on 16 vCPUs (AMD EPYC).", "RPBE single point of the bulk crystal in our DFT code, with a search for lower electronic states (2 atoms): 3 s on 16 vCPUs (AMD EPYC).", "HSE06-D3(BJ) single point of the bulk crystal in our DFT code, with a search for lower electronic states (2 atoms): 17 s on one H200.", "ωB97M-V single point of the bulk crystal in our DFT code, with a search for lower electronic states (2 atoms): 15 s on one H200."]}